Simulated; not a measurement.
{"formula": "CsNdS2", "space_group": "R-3m", "property": "electronic permittivity and Born charges", "method": {"name": "HSE06 perturbation theory, with the ions held, on the structure from r²SCAN+rVV10", "program": "our DFT code", "known_error": "In our tests of HSE06 on 19 crystals without moments, the electronic permittivity was typically 2% from the measured one, and at worst 35% too low, but no tested crystal had 4f in the core."}, "notes": ["The indices and the reflectance, at normal incidence, hold well below the gap and above the vibrations, and the polarisability is by Clausius and Mossotti's relation. A single permittivity is a mean over directions, and the single index and the reflectance follow from the mean electronic permittivity. The principal indices are listed lowest first, and the birefringence is their spread.", "Tensors have x along a and y in the plane of a and b, and a Born tensor is that of the atom at its site's listed position, with a row for each direction of the field.", "The structure's stability wasn't tested in HSE06.", "The remaining notes are on the crystal's structure and ground state.", "Nd is calculated as trivalent, with its 4f electrons held in the core, so their moment and levels are left out. Its PAW file is pslibrary's, regenerated with an added f projector that was set by agreement with VASP.", "The gap in r²SCAN+rVV10 is usually too narrow, but the 4f levels that are left out, above all Pr's and Tb's, can really lie inside a wide gap, and make the real one narrower still."], "caution": "Some of these results are doubtful; see the notes after them.", "values": {"electronic_permittivity": 4.49, "refractive_index": 2.12, "principal_refractive_indices": [2.02, 2.168, 2.168], "birefringence": 0.149, "reflectance_below_the_gap": 0.129, "electronic_polarisability_Å3_per_formula_unit": 15.9, "electronic_permittivity_tensor": [[4.7, 0, 0], [0, 4.7, 0], [0, 0, 4.08]], "born_charges_e": [{"site": "Cs", "mean": 1.42, "tensor": [[1.1, 0, 0], [0, 1.1, 0], [0, 0, 2.07]]}, {"site": "Nd", "mean": 3.66, "tensor": [[4.4, 0, 0], [0, 4.4, 0], [0, 0, 2.17]]}, {"site": "S", "mean": -2.54, "tensor": [[-2.75, 0, 0], [0, -2.75, 0], [0, 0, -2.12]]}]}, "structure": {"cell": {"a": 4.206, "c": 24.178}, "sites": [["Cs", "3a", 0, 0, 0], ["Nd", "3b", 0, 0, 0.5], ["S", "6c", 0, 0, 0.2296]], "relaxed_in": "r²SCAN+rVV10", "starting_structure": "a calculated one from the Materials Project"}, "ground_state": {"method": "r²SCAN+rVV10", "program": "our DFT code", "energy_above_hull_meV_per_atom": 0, "magnetic_order_without_4f_moments": "none"}, "notes_on_the_results": {"notes": ["The field's k-mesh was a little too coarse. So HSE06's response is corrected by two thirds of the change that r²SCAN shows from that mesh to a converged one, since HSE06's electronic permittivity changed by about that share in our tests. Uncorrected, the mean electronic permittivity is 4.42."]}, "run_times": {"this_property": ["Our DFT code, HSE06 single point (4 atoms, 49 k-points): 21 s on 16 vCPUs (AMD EPYC).", "Our DFT code, HSE06 DFPT permittivity and Born charges with their ground state (4 atoms, 49 k-points): 3.5 min on 16 vCPUs (AMD EPYC).", "Our DFT code, r²SCAN DFPT permittivity and Born charges with their ground state, 2 runs (4 atoms): 26 s (49 k-points) and 2.0 min (196 k-points, 256-point k-mesh for the field's response in a reduced basis, 672-point k-mesh for the sum of the electric susceptibility) on 4 vCPUs (AMD EPYC).", "Together these used 71 vCPU-minutes."]}}